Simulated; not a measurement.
{"formula": "ZrV2O7", "space_group": "Pa-3", "property": "core-level binding energy in X-ray photoemission", "of": {"line": "Zr 3d5/2"}, "method": {"name": "HSE06 without the valence electrons' spin–orbit coupling, with a core electron taken out of one atom in a supercell of 40 atoms, and the valence electrons relaxed (ΔSCF)", "program": "dft", "known_error": "In our tests without moments, this calculation in HSE06 put 15 measured lines of elements past Ti too low by 0.4 to 2.8 eV, so only differences between one element's crystals should be set against measurements."}, "notes": ["The hole leaves the supercell charged. The DFT code adds 0.59 eV for its periodic images, with the electrons' permittivity of 3.9 that it gives in r²SCAN.", "Counted from the valence band's top, an energy tells as much of that top as of the atom's charge, and a spectrum that is counted from the Fermi level would lie higher.", "The energies are the calculation's own, with no measured line to set their scale. In the supercell, the DFT code's search for a lower state of the electrons was off. Satellites, vibrations and surfaces are left out.", "The remaining notes are on the crystal's structure and ground state.", "In our tests on thirteen oxides of pentavalent V, the gap in r²SCAN was from 13% narrower than the measured one to 30% wider, and more often wider."], "structure": {"cell": {"a": 8.914}, "sites": [["Zr", "4a", 0, 0, 0], ["V", "8c", 0.3858, 0.3858, 0.3858], ["O", "4b", 0.5, 0.5, 0.5], ["O", "24d", 0.0635, 0.7051, 0.4082]], "relaxed_in": "r²SCAN", "starting_structure": "a calculated one from the Materials Project"}, "values": {"binding_energy_from_the_valence_band_top_eV": 177.88, "counted_from": "the valence band's top"}, "ground_state": {"method": "r²SCAN", "program": "dft", "energy_above_hull_meV_per_atom": 0, "magnetic_order": "none"}, "notes_on_the_results": {"notes": ["The same calculation in plain r²SCAN gives 179.71 eV. Part of that difference is the core's own, and alike in all of the element's crystals."]}, "run_times": {"this_property": ["HSE06 single point (40 atoms, 2×2×2 k-mesh): 4.3 min on 16 vCPUs (Intel Xeon).", "r²SCAN DFPT permittivity and Born charges with their ground state (40 atoms, 32 k-points): 4.4 min on 16 vCPUs (Intel Xeon).", "pydefect, image-charge correction: 2 s on 4 vCPUs (Intel Xeon).", "HSE06 ΔSCF core-level binding energy from a ground state and a spin-polarised core-hole run (40 atoms, 2×2×2 k-mesh): 4.7 min on 16 vCPUs (AMD EPYC).", "r²SCAN single point (40 atoms, 2×2×2 k-mesh): 10 s on 4 vCPUs (AMD EPYC).", "r²SCAN ΔSCF core-level binding energy from a ground state and a spin-polarised core-hole run (40 atoms, 2×2×2 k-mesh): 19 s on 16 vCPUs (AMD EPYC).", "Together these used 3.7 vCPU-hours."]}}